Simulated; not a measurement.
{"formula": "SrMn2Sb2", "space_group": "P-3m1", "property": "band gap", "method": {"name": "HSE06, without phonons or spin–orbit coupling, but for the values that name the coupling", "program": "dft", "known_error": "We have no test on such magnets, and in our tests on 44 magnetic insulators of 3d metals HSE06 missed the measured gap by 0.7 eV on average."}, "notes": ["HSE06's band edges were sought on its k-mesh, at points where the ground state's bands lie at or near their edges, and where its own levels pointed to a narrower gap. So a place that symmetry doesn't fix is usually taken from those bands, and is only rough.", "HSE06 can hold up moments and open a false gap in a compound that is really a metal, as many with one d electron or a mixed valence are.", "That is with the moments along c, and is only an estimate, since a magnet's band edges may be other states in the two methods.", "Coordinates of k are in the reciprocal axes of the conventional cell.", "The remaining notes are on the crystal's structure and ground state.", "r²SCAN+rVV10 can choose the wrong magnetic order, or give one to a crystal that really has none."], "values": {"band_gap_eV": 0.87, "gap_type": "indirect", "valence_top_at": "Γ", "conduction_bottom_at": "M", "least_direct_gap_eV": 2.02, "least_direct_gap_at": "near k = (0.08, 0.01, 0.01)", "band_gap_with_spin_orbit_eV": 0.74}, "structure": {"cell": {"a": 4.563, "c": 7.708}, "sites": [["Sr", "1a", 0, 0, 0], ["Mn", "2d", "1/3", "2/3", 0.3828], ["Sb", "2d", "1/3", "2/3", 0.7342]], "relaxed_in": "r²SCAN+rVV10", "starting_structure": "a calculated one from the Materials Project"}, "ground_state": {"method": "r²SCAN+rVV10", "program": "dft", "energy_above_hull_meV_per_atom": 0, "band_gap_eV": 0.38, "band_gap_with_spin_orbit_eV": 0.26, "magnetic_order": "antiferromagnetic"}, "notes_on_the_results": {"notes": ["The gap with spin–orbit coupling is HSE06's, less the 0.13 eV that the coupling takes from the gap in r²SCAN+rVV10 on this structure."]}, "run_times": {"this_property": ["HSE06 single point with band energies (5 atoms, 75 k-points, bands at 4 k-points, spin-polarised): 28 s on 16 vCPUs (AMD EPYC).", "HSE06 single point (5 atoms, 75 k-points, spin-polarised): 39 s on 16 vCPUs (AMD EPYC).", "Together these used 18 vCPU-minutes."]}}